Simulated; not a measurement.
{"film": "amorphous In–Ga oxide (In:Ga = 3:1)", "defect": "one added H", "method": "Plane-wave PAW DFT in VASP 6.6.1, with the potentials In_d, Ga_d_GW, Zn, O and H, at 450 eV, in a periodic amorphous cell of about 72 metal atoms, made self-consistent at the one k-point (¼, ¼, ¼). Each run begins with a rough one in PBEsol, which in a charged cell gives a BRMIX warning, as it starts from neutral atoms. Every run is a single point at a structure that r²SCAN relaxed in our DFT code, in a cell that a learned potential had quenched. A defect's structure is a minimum from a search about one site. It needn't be the lowest there, nor its charge the stable one. The cell has one defect for about 100 O, and a uniform background cancels any charge. Its O are matched to the perfect film's by the least movement, which also names any vacant site, and a distance from the defect is from the nearest of that site and its H. The O K edge is the absorption of X-rays by one O's 1s electron, in the dipole approximation, as the mean of three polarisations. The cell is made self-consistent, without spin, with a whole 1s electron or half of one taken from that O and from the cell, in the meta-GGA r²SCAN or LAK. With that density held, the empty levels are found at four special k-points. A line's energy is its level, plus the cost in total energy of the whole hole in the same functional, plus one constant for each method, which puts crystalline ZnO's highest peak at 537.6 eV, the median of seven published spectra, which span 1.1 eV. Lines are Gaussians, 1 eV wide at half height, and there are no vibrations or excitations of a second electron. Everything is for 528 to 548 eV. The edge is where the cross-section first reaches 0.25 Mb, the mean energy is weighted by it, and a peak is a maximum that stands out by 3% of the highest. An initial-state shift is the depth of r²SCAN's 1s level with no hole, less the mean in the perfect cell. For that, the levels of the half of the atoms that lie furthest from the defect are aligned with the perfect cell's. The O is the hydroxyl's, or at a vacancy the one within 4 Å whose level the vacancy changes most, up or down. It's compared with the O at the same site of the perfect film. A film's spectrum would be the mean over all its O. The initial-state shifts aren't corrected for the charged defect's periodic images or background. In, Ga and Zn count as bonded to O within 2.65, 2.35 and 2.5 Å, and to H within 2.45, 2.2 and 2.25, and H to O within 1.3.", "film's_making": "The film is modelled by 8 cubic, periodic and stoichiometric cells of 180 atoms, with no surface and no hydrogen of their own. A learned potential cooled each from a melt, at 10 K/ps from 1,900 to 700 K, at no pressure. r²SCAN relaxed the cells to zero pressure, though a cube keeps a shear stress of about 1 GPa, and aged them: it put a vacancy (neutral, and +2) or a proton at each O, or a hydride beside each metal atom, relaxed, undid that and relaxed again, and kept any form that was over 0.04 eV lower with no O–O or metal–metal bond. A wider search can still find lower ones. A sputtered or ALD film isn't made so, and its structure may differ.", "known_errors": "At three sites in r²SCAN with a whole hole, a 3×3×3 mesh in place of the four k-points changed the cross-section by 1% on average, and moved the edge and peaks by at most 0.1 eV, though a faint peak can come or go. No larger cell was tried, and no second code has repeated a spectrum.", "lab_check": "Six measured peaks of crystalline β-Ga₂O₃, In₂O₃ and Mg(OH)₂ were compared with our nearest ones. On the scale that we had fixed beforehand, from the highest peaks of ZnO and MgO, r²SCAN's with a whole hole were 1.0 eV off on average, or 30% of the peaks' spacing, which misses our bar of 15%. That matched different peaks of MgO, so after seeing the spectra we set the scale here on ZnO alone. On it the miss is 0.5 eV (15%) with a whole hole in either functional, which is no fresh test. Half a hole does as well on the oxides, but gives no separate first peak in the hydroxide. The heights weren't checked, and we found no measured spectrum of a film like these or of a defect.", "series": "O K edges: added H atoms in amorphous In–Ga oxide (In:Ga = 3:1)", "cell": {"name": "cell 4, site 170, from a later search", "atoms_with_no_defect": "In54 Ga18 O108", "side_Å": 13.26, "film's_density_g/cm³": 6.51}, "charge": "+1", "hydrogen_is": "a hydroxyl", "atoms_within_4_Å_of_the_defect_or_described_below,_by_their_numbers_in_this_cell,_xyz_in_Å": "H 180: 0.00 0.00 0.00; O 128: 0.02 -0.73 0.65; O 93: -0.31 1.61 -1.11; O 170: 0.61 -1.30 -2.12; In 17: -1.03 -0.21 2.47; In 23: -0.32 -2.57 -0.78; In 0: 0.33 2.68 0.59; O 121: -2.10 -1.25 -1.52; In 20: -0.85 0.01 -2.79; In 19: 2.29 -1.53 1.15; O 168: -0.52 1.90 2.32; O 77: 2.56 1.90 -0.74; O 91: 2.90 0.37 1.65; In 53: -3.40 -0.32 -0.23; O 135: -2.95 0.24 1.73; O 102: 1.14 -3.27 0.65; O 98: 3.23 -1.43 -0.81; In 38: 1.25 2.61 -2.29; O 176: 1.19 -1.88 2.99; O 131: -3.30 1.84 -0.65; O 107: 1.93 2.86 1.92; O 82: -1.60 -3.56 0.73", "about_this_form": ["The film doesn't go back once this defect is undone, so its changes include a lasting rearrangement."], "O": "atom 128", "is": "a hydroxyl's O", "neighbours_(and_how_many_O_each_metal_has)": "In at 2.16 Å (5 O), In at 2.36 Å (7 O), In at 2.47 Å (6 O); H at 0.979 Å", "from_the_defect_Å": 0.98, "in_the_perfect_film": "In at 2.14 Å (5 O), In at 2.17 Å (6 O), In at 2.26 Å (6 O), In at 2.40 Å (6 O)", "moved_from_there_Å": 0.18, "initial-state_shift_in_r²SCAN_eV": 0.75, "of_which_the_change_from_the_perfect_film_eV": 0.88, "absorption_in_the_perfect_film": {"cross-section_in_Mb_at_every_0.5_eV_from_528_eV": {"r²SCAN, whole hole": "0.00 0.00 0.00 0.00 0.01 0.03 0.09 0.23 0.47 0.74 0.97 1.01 0.81 0.61 0.62 0.80 0.89 0.88 0.96 0.93 0.77 0.62 0.52 0.51 0.51 0.44 0.37 0.32 0.26 0.23 0.25 0.28 0.29 0.30 0.30 0.30 0.29 0.31 0.33 0.32 0.31", "r²SCAN, half a hole": "0.00 0.00 0.00 0.01 0.03 0.07 0.15 0.28 0.46 0.71 0.98 1.00 0.80 0.65 0.75 0.93 1.00 1.08 1.18 1.15 0.98 0.82 0.75 0.75 0.69 0.60 0.50 0.38 0.30 0.29 0.32 0.35 0.35 0.34 0.33 0.32 0.33 0.36 0.35 0.34 0.33", "LAK, whole hole": "0.00 0.00 0.00 0.00 0.01 0.03 0.09 0.22 0.45 0.71 0.94 1.00 0.82 0.64 0.65 0.79 0.86 0.86 0.92 0.86 0.72 0.61 0.51 0.49 0.50 0.44 0.37 0.31 0.26 0.23 0.25 0.27 0.29 0.29 0.29 0.29 0.29 0.30 0.32 0.31 0.30"}, "peaks_in_eV_(and_Mb)": {"r²SCAN, whole hole": "533.3 (1.03), 537.2 (0.97)", "r²SCAN, half a hole": "533.3 (1.03), 537.1 (1.19)", "LAK, whole hole": "533.3 (1.01), 537.1 (0.92)"}, "edge_eV": {"r²SCAN, whole hole": 531.56, "r²SCAN, half a hole": 531.4, "LAK, whole hole": 531.57}, "mean_energy_eV": {"r²SCAN, whole hole": 537.94, "r²SCAN, half a hole": 538.09, "LAK, whole hole": 537.93}}, "absorption_with_the_defect": {"cross-section_in_Mb_at_every_0.5_eV_from_528_eV": {"r²SCAN, whole hole": "0.00 0.00 0.00 0.00 0.00 0.00 0.00 0.00 0.02 0.06 0.15 0.31 0.51 0.73 0.93 0.96 0.89 0.94 1.12 1.35 1.41 1.14 0.96 0.91 0.74 0.56 0.47 0.42 0.37 0.32 0.29 0.27 0.25 0.26 0.30 0.34 0.38 0.39 0.36 0.33 0.33", "r²SCAN, half a hole": "0.00 0.00 0.00 0.00 0.00 0.00 0.00 0.01 0.04 0.09 0.17 0.29 0.46 0.63 0.73 0.68 0.62 0.72 0.89 1.08 1.24 1.16 1.19 1.43 1.43 1.10 0.84 0.68 0.55 0.46 0.39 0.33 0.31 0.32 0.37 0.42 0.44 0.44 0.40 0.38 0.38", "LAK, whole hole": "0.00 0.00 0.00 0.00 0.00 0.00 0.00 0.00 0.02 0.05 0.13 0.27 0.46 0.70 0.96 1.07 0.98 0.97 1.11 1.30 1.36 1.12 0.88 0.85 0.74 0.57 0.47 0.42 0.39 0.34 0.29 0.27 0.25 0.25 0.29 0.33 0.36 0.38 0.37 0.33 0.32"}, "peaks_in_eV_(and_Mb)": {"r²SCAN, whole hole": "535.3 (0.98), 537.8 (1.43), 546.4 (0.39)", "r²SCAN, half a hole": "535.0 (0.74), 538.0 (1.24), 539.7 (1.49), 546.1 (0.45)", "LAK, whole hole": "535.4 (1.07), 537.9 (1.37), 546.6 (0.38)"}, "edge_eV": {"r²SCAN, whole hole": 533.34, "r²SCAN, half a hole": 533.34, "LAK, whole hole": 533.45}, "mean_energy_eV": {"r²SCAN, whole hole": 539.04, "r²SCAN, half a hole": 539.66, "LAK, whole hole": 539.04}}, "change_from_the_perfect_film_eV": {"edge": {"r²SCAN, whole hole": 1.78, "r²SCAN, half a hole": 1.94, "LAK, whole hole": 1.88}, "mean energy": {"r²SCAN, whole hole": 1.1, "r²SCAN, half a hole": 1.57, "LAK, whole hole": 1.11}}, "run_times": ["r²SCAN ground state, with core levels and field gradients, in VASP, 2 runs (180 to 181 atoms): 418 to 552 s each on 16 vCPUs (AMD EPYC, Intel Xeon).", "r²SCAN single point with a core hole, and its absorption at that density, in VASP, 2 runs (180 to 181 atoms): 1,598 to 2,149 s each on 16 vCPUs (Intel Xeon).", "r²SCAN single point with half a core hole, and its absorption at that density, in VASP, 2 runs (180 to 181 atoms): 2,470 to 2,806 s each on 16 vCPUs (AMD EPYC).", "LAK single point with a core hole, and its absorption at that density, in VASP, 2 runs (180 to 181 atoms): 3,168 to 3,206 s each on 16 vCPUs (AMD EPYC).", "LAK ground state, with core levels and field gradients, in VASP, 2 runs (180 to 181 atoms): 798 to 952 s each on 16 vCPUs (AMD EPYC, Intel Xeon)."]}